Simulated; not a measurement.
{"formula": "MgCO3", "space_group": "R-3c", "property": "relaxed structure and ground state", "method": {"name": "r²SCAN+D4", "program": "dft", "in_general": "The crystal is relaxed with density functional theory in a plane-wave PAW code, using r²SCAN+D4, with spin. That is r²SCAN, a meta-GGA functional, with the D4 correction for dispersion forces. DFT starts from a learned potential's guess (PET-MAD or PET-OMat) where that lies near the starting structure, and from the starting structure too where the guess goes far. A few collinear magnetic orders are tried wherever a moment survives, and the relaxation keeps the starting symmetry unless such an order lowers it. All this is at 0 K, for perfectly ordered crystals, without zero-point energy, spin–orbit coupling or a Hubbard U. D4 adds an attraction between pairs of atoms, whose strength goes by their elements, their numbers of neighbours and their estimated charges, and a term for triples. For many elements the pairs' strength can change abruptly with the number of neighbours, which put steps of up to 40 meV per atom in the energies of their measured crystals as we scaled the cells. Such steps turned up with Be, Na, Mg, K, Ca, Cr, Mn, Fe, Co, Ni, Rb, Sr, Tc, Ru, Pd, In, Sn, Cs, Ba, Eu, Re, Os, Tl and Pb, though seldom with some of them. Smaller ones, of up to about 7 meV per atom, also turned up with some of the other elements, most often Mo and W."}, "notes": ["The dispersion term of r²SCAN+D4 can change abruptly with an atom's number of neighbours. As we scaled measured crystals' cells, this put steps of up to 29 meV per atom in the energies of some with Mg. We didn't check this crystal or its elements' references for such a step. One could make its cell and energy wrong."], "structure": {"cell": {"a": 4.629, "c": 14.881}, "sites": [["Mg", "6b", 0, 0, 0], ["C", "6a", 0, 0, 0.25], ["O", "18e", 0.2774, 0, 0.25]], "relaxed_in": "r²SCAN+D4", "starting_structure": "a measured one from the Crystallography Open Database", "before_relaxation": {"space_group": "R-3c", "cell": {"a": 4.635, "c": 15.019}, "sites": [["Mg", "6b", 0, 0, 0], ["C", "6a", 0, 0, 0.25], ["O", "18e", 0.2778, 0, 0.25]]}}, "values": {"volume_Å3_per_atom": 9.2, "density_g_per_cm3": 3.04, "formation_energy_eV_per_atom": -2.255, "band_gap_eV": 5.83, "least_direct_gap_eV": 6.42, "magnetic_order": "none"}, "measured": ["Measured at 297 K: a = 4.635 Å and c = 15.019 Å (Markgraf and Reeder, American Mineralogist 70, 590, 1985; COD 9000971). The relaxed volume is 1.2% smaller. In the measured cell, the relaxed fractional coordinates put every atom within 0.01 Å of its measured place."], "notes_on_the_results": {"notes": ["Relaxed MgCO₃: space group R-3c, 10 atoms in the primitive cell, 9.20 Å³ per atom, 3.04 g/cm³", "Neighbours: Mg has 6 O at 2.09 Å [MgO₆ octahedron]. C has 3 O at 1.28 Å. O has 1 C at 1.28 Å and 2 Mg at 2.09 Å. The shortest Mg–Mg distance is 3.65 Å.", "Formation energy: −2.255 eV per atom, from hcp Mg (space group P6_3/mmc), graphite (space group P6_3/mmc) and O₂ molecules.", "Magnetism: no moments survive from a start with parallel spins.", "Band gap (r²SCAN+D4): 5.83 eV, indirect, from a point near k = (0.31, 0.31, 0) to a point near k = (0, 0, 1). The least direct gap is 6.42 eV, at a point near k = (0.02, 0, 0.56). Here k is in the reciprocal axes of the conventional cell."]}, "run_times": {"this_calculation": ["r²SCAN+D4 single point, 2 runs (10 atoms): 7 s (448 k-points) and 10 s (100 k-points, spin-polarised) on 4 vCPUs (Intel Xeon).", "r²SCAN+D4 relaxation (10 atoms, 100 k-points, 4 steps): 10 s on 4 vCPUs (Intel Xeon).", "r²SCAN+D4 single point with band energies, 3 runs (10 atoms, 100 k-points): from 6 s (bands at 11 k-points) to 8 s (bands at 92 k-points) on 4 vCPUs (Intel Xeon), summing to 21 s.", "Together these used 3.2 vCPU-minutes."]}}